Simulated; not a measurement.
{"property": "adsorption energy", "adsorbate": "SOCl2", "adsorbate_name": "thionyl chloride", "adsorbate_formula": "Cl2OS", "surface": "bare C54-TiSi₂(001)", "series": ["Adsorption of chlorinating gases on bare C54-TiSi₂(001), changing the gas", "Adsorption of compounds of S on bare C54-TiSi₂(001), changing the ligands", "Adsorption of SOCl2 on bare silicides and aluminides, changing the compound"], "definition": "The energy of the slab with one adsorbate, less those of the relaxed clean slab and the free adsorbate, so that a negative one means binding. It has no zero-point, thermal or spin–orbit term.", "method": "Plane-wave PAW DFT, with a dipole correction and Gaussian smearing of 0.2 eV, extrapolated to none. r²SCAN+rVV10 relaxed the slabs at a cutoff of 570 eV with a shifted 2×2 mesh, and their energies are single points with a Γ-centred 3×3 mesh. rev-vdW-DF2, vdW-DF2 and optB88-vdW each relaxed the lowest structure and its references again, with no search of its own (so a looser form may be lower in it) and with the slab scaled to its own lattice, at 510 eV (570 for vdW-DF2 and optB88-vdW). The free adsorbate is in a box, at Γ with 0.01 eV of smearing. The DFT code's cutoffs are the middle of a smooth edge, and its single points have its search for lower electronic states. The slab's runs have no spin.", "slab": "The slab was cut from the bulk crystal, with 4 atomic layers. The lowest 2 are held at the bulk's places. Its cell has 32 Ti and 64 Si, and one adsorbate on one side, which is 0.64 per nm².", "search": "The learned potential PET-MAD with D3 and another learned potential proposed poses from 208 starts and 48 further moves. DFT took a few steps in 20 trials, and went on to relax 8. The search was for the whole molecule, and didn't look for its reactions, whose products may lie much lower. Starts were put in contact, so a barrier may lie between the gas and a structure here.", "known_errors": "This sort of face wasn't checked against measurements. On others r²SCAN+rVV10 mostly bound small adsorbates too strongly, with mean errors of 23% for atoms, radicals and CO on bare metals, 31% for other molecules there and 41% on bare conducting compounds. Against the RPA on its own structures, on Cu, Ru, Mo and TiN, r²SCAN+rVV10 bound molecules more strongly by 0.42 eV on average (44%, in 38 cases), and atoms and radicals by 0.45 eV (12%, in 17). rev-vdW-DF2 did so by 21% and 13%. In 70 random cases, two searches that were at least as thorough as this one differed by over 0.05 eV in five (by up to 1.2 eV, or about 50%), and in a sixth only one of them found a minimum with the molecule whole. So a lower structure is missed in a few per cent or more. In 25 cases, 1.3 to 2 times the area moved the energy by 0.02 eV on average (1%), and 0.19 at most. On ten metallic faces two more held layers moved CO's and O's energies by 0.06 eV on average (2%), and by 0.13 at most.", "notes": ["This four-layer slab takes a slight (2×1) distortion, which is calculated and not a measured one.", "The energies here count from a higher, metastable form."], "outcome": "No start stayed whole when DFT relaxed it, even one that began with no bond to the surface, so there is no value for the whole adsorbate. The rest is for the lowest product of those starts or of the same at other sites, which needn't be the lowest that there is.", "energy_of_that_product_eV": {"r²SCAN+rVV10": -10.04, "rev-vdW-DF2": -9.48, "vdW-DF2": null, "optB88-vdW": -9.83}, "why_null": {"vdW-DF2": "The slab doesn't keep its form in that functional, where atoms of the clean one moved by up to 1.0 Å."}, "agreement": "The 3 functionals agree on the sign. They span 0.56 eV, or 6% of r²SCAN+rVV10's value.", "in_r²SCAN+rVV10": {"geometry": {"about": "A bond here is a distance within 0.4 Å of the sum of two covalent radii, or 0.3 Å with H.", "binding": "It is split into S (bonded to the surface's Si and Ti), O (bonded to the surface's Si and Ti) and 2 × Cl (bonded to the surface's Ti). Within the adsorbate 1 S–O and 2 S–Cl bonds opened. Within the slab 1 Si–Si bond formed.", "bonds_to_the_surface": {"adsorbate O (which had bonds to 1 S) to surface Ti": {"ang": [1.88], "bond_index_ICOBI": [0.81]}, "adsorbate Cl (which had bonds to 1 S) to surface Ti": {"ang": [2.26, 2.26], "bond_index_ICOBI": [0.82, 0.82]}, "adsorbate S (which had bonds to 2 Cl and 1 O) to surface Ti": {"ang": [2.52], "bond_index_ICOBI": [0.44]}, "adsorbate O (which had bonds to 1 S) to surface Si": {"ang": [1.66], "bond_index_ICOBI": [0.76]}, "adsorbate S (which had bonds to 2 Cl and 1 O) to surface Si": {"ang": [2.22, 2.25], "bond_index_ICOBI": [0.75, 0.69]}}, "height_of_its_lowest_O_over_the_outermost_Si_and_Ti_ang": 1.24, "largest_move_in_the_slab_but_for_H_ang": {"Si": 0.6}, "shortest_distance_to_its_periodic_images_ang": 4.87}, "rVV10's_term_within_the_whole_eV": -0.39, "bader_charges_e": {"net_on_the_adsorbate's_atoms": -4.02, "at_its_closest_bonds_before_and_after": {"adsorbate Cl (which had bonds to 1 S)": [-0.27, -0.62], "surface Ti": [1.23, 1.46], "adsorbate O (which had bonds to 1 S)": [-1.23, -1.45], "adsorbate S (which had bonds to 2 Cl and 1 O)": [1.76, -1.32]}}, "dipole_of_the_free_adsorbate_debye": 1.26, "work_function_clean_and_covered_eV": [3.84, 4.69], "d_band_centre_of_the_clean_site_from_the_fermi_level_eV": {"Ti": 0.96}, "other_relaxed_structures": [{"binding": "It is split into S (bonded to the surface's Si and Ti), O (bonded to the surface's Si and Ti) and 2 × Cl (bonded to the surface's Ti). Within the adsorbate 1 S–O and 2 S–Cl bonds opened. Within the slab 2 Si–Si bonds opened.", "energy_from_the_same_zero_eV": -10.03}], "structure": {"about": "In Å, from the slab's nearest atom, with z along the outward normal.", "cell_ang": [[12.547, 0.0, 0.0], [-1.763, 12.492, 0.0], [0.0, 0.0, 27.0]], "adsorbate": ["S 2.18 -3.43 1.33", "O 1.19 -0.39 1.10", "Cl -1.79 -2.34 2.28", "Cl 7.12 0.91 2.28"], "nearest_atoms_of_the_slab": ["Si 0.00 0.00 0.00", "Ti 2.64 -0.66 -0.07", "Si 3.80 -3.20 -0.17", "Si 0.58 -3.10 -0.21", "Ti -1.91 -2.31 0.02", "Ti 7.14 0.88 0.02", "Ti 1.78 -5.44 -0.14", "Si 1.64 2.24 -0.03", "Ti 0.41 -1.48 -2.19", "Si 2.15 0.69 -2.20", "Si 6.25 3.39 -0.18", "Si -2.58 0.20 -0.17", "Si 7.98 -1.57 -0.22", "Si -0.96 -5.02 -0.10", "Si 5.45 -1.31 -0.17", "Si -3.51 -4.50 -0.22", "Si 4.57 -5.91 -0.17", "Si 8.85 3.11 -0.22", "Ti -0.95 2.44 -0.19", "Si 1.30 -4.11 -2.28", "Si 4.18 1.53 -0.17"]}}, "as_the_other_functionals_relaxed_it": {"rev-vdW-DF2": {"lattice_longer_by_percent": 0.6, "bond_from_its_O_to_Ti_ang": 1.88}, "optB88-vdW": {"lattice_longer_by_percent": 1.0, "binding": "It is split into S (bonded to the surface's Si and Ti), O (bonded to the surface's Si and Ti) and 2 × Cl (bonded to the surface's Ti). Within the adsorbate 1 S–O and 2 S–Cl bonds opened. Within the slab 1 Si–Si and 2 Si–Ti bonds opened and 2 Si–Si bonds formed.", "bond_from_its_O_to_Ti_ang": 1.89}}, "orbital_levels_from_the_vacuum_eV": {"about": "An empty level within 1.2 eV of the vacuum is left out.", "r²SCAN+rVV10": {"free_adsorbate": {"highest_filled": -7.91, "lowest_empty": -3.48}}}, "runs_below": "They are those on the slab with its adsorbate, and any that ran out of memory. The references' had like inputs, and are left out with their warnings. The first steps were stopped after six on purpose, which the DFT code can call a failure.", "run_times": ["relaxations with a learned potential, and not DFT (100 atoms): 30 s on one shared H100.", "search for poses with the learned potential PET-MAD-S 1.6.0 and D3 (100 atoms): 885 s on 16 vCPUs (Intel Xeon).", "r²SCAN+rVV10 first steps from several poses in the DFT code, 6 runs (100 atoms): 418 to 2,439 s each on 8 vCPUs (AMD EPYC, Intel Xeon).", "r²SCAN+rVV10 relaxation, 8 runs (100 atoms): 357 to 1,723 s each on 8 vCPUs (AMD EPYC, Intel Xeon).", "r²SCAN+rVV10 single point, 2 runs (100 atoms): 259 to 335 s each on 16 vCPUs (AMD EPYC).", "rev-vdW-DF2 relaxation (100 atoms): 256 s on 8 vCPUs (Intel Xeon).", "rev-vdW-DF2 single point (100 atoms): 105 s on 16 vCPUs (Intel Xeon).", "vdW-DF2 relaxation (100 atoms): 647 s on 8 vCPUs (Intel Xeon).", "vdW-DF2 single point (100 atoms): 82 s on 16 vCPUs (AMD EPYC).", "optB88-vdW relaxation (100 atoms): 830 s on 8 vCPUs (Intel Xeon).", "optB88-vdW single point (100 atoms): 77 s on 16 vCPUs (Intel Xeon)."]}